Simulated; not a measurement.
{"formula": "BaSnOTe", "space_group": "Pnma", "property": "electronic permittivity and Born charges", "method": {"name": "HSE06 perturbation theory, with the ions held, on the structure from r²SCAN+rVV10", "program": "dft", "known_error": "In our tests of HSE06 on 19 crystals without moments, the electronic permittivity was typically 2% from the measured one, and at worst 35% too low."}, "notes": ["The indices and the reflectance, at normal incidence, hold well below the gap and above the vibrations, and the polarisability is by Clausius and Mossotti's relation. A single permittivity is a mean over directions, and the single index and the reflectance follow from the mean electronic permittivity. The principal indices are listed lowest first, and the birefringence is their spread.", "Tensors have x along a and y in the plane of a and b, and a Born tensor is that of the atom at its site's listed position, with a row for each direction of the field.", "The structure's stability wasn't tested in HSE06.", "The values leave out spin–orbit coupling.", "The remaining notes are on the crystal's structure and ground state.", "The gap in r²SCAN+rVV10 is typically 20 to 30% too narrow, by our tests."], "caution": "Some of these results are doubtful; see the notes after them.", "structure": {"cell": {"a": 8.178, "b": 4.512, "c": 12.079}, "sites": [["Ba", "4c", 0.1869, 0.25, 0.0576], ["Sn", "4c", 0.0744, 0.25, 0.7468], ["O", "4c", 0.4713, 0.25, 0.6027], ["Te", "4c", 0.1472, 0.25, 0.3503]], "relaxed_in": "r²SCAN+rVV10", "starting_structure": "a calculated one from the Open Quantum Materials Database"}, "values": {"electronic_permittivity": 8.92, "refractive_index": 2.99, "principal_refractive_indices": [2.373, 3.066, 3.423], "birefringence": 1.05, "reflectance_below_the_gap": 0.248, "electronic_polarisability_Å3_per_formula_unit": 19.3, "electronic_permittivity_tensor": [[9.4, 0, 0], [0, 11.7, 0], [0, 0, 5.63]], "born_charges_e": [{"site": "Ba", "mean": 2.98, "tensor": [[2.72, 0, 0.09], [0, 2.95, 0], [0.13, 0, 3.26]]}, {"site": "Sn", "mean": 3.31, "tensor": [[3.73, 0, 1.68], [0, 4.42, 0], [0.29, 0, 1.8]]}, {"site": "O", "mean": -2.78, "tensor": [[-2.67, 0, -0.13], [0, -2.51, 0], [-0.47, 0, -3.17]]}, {"site": "Te", "mean": -3.51, "tensor": [[-3.78, 0, 0.05], [0, -4.86, 0], [-0.18, 0, -1.89]]}]}, "ground_state": {"method": "r²SCAN+rVV10", "program": "dft", "energy_above_hull_meV_per_atom": 44, "magnetic_order": "none"}, "notes_on_the_results": {"notes": ["Those differ slightly, which adds to the error of any difference between the runs, and can by itself fail a check.", "The field's first k-mesh was too coarse, so HSE06's response is from a finer one.", "Where the gap without exact exchange is narrow or closed, as it is here, HSE06's electronic permittivity can be far off."]}, "run_times": {"this_property": ["HSE06 single point (16 atoms, 24 k-points): 35 s on 16 vCPUs (AMD EPYC).", "HSE06 DFPT permittivity and Born charges with their ground state (16 atoms, 24 k-points): 23 min on 32 vCPUs (AMD EPYC).", "r²SCAN DFPT permittivity and Born charges with their ground state (16 atoms, 24 k-points): 2.0 min on 16 vCPUs (AMD EPYC).", "r²SCAN DFPT permittivity and Born charges with their ground state (16 atoms, 48 k-points, 240-point k-mesh for the density and further k-points of its own for the field's response): 2.5 min on 16 vCPUs (AMD EPYC).", "HSE06 DFPT permittivity and Born charges with their ground state (16 atoms, 72 k-points, further k-points of its own for the field's response): 7.0 min on 32 vCPUs (AMD EPYC).", "Together these used 17 vCPU-hours."]}}